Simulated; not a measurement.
{"formula": "Sr2TmSbO6", "space_group": "P2_1/c", "property": "large polarons", "method": {"name": "r²SCAN, by Fröhlich's model and Feynman's solution of it, from the band masses, the Born charges and the vibrations at Γ", "program": "our DFT code", "known_error": "In our tests on six simple semiconductors and halides, the electrons' coupling lay within 20% of the value that follows from measurements in five (listed by Devreese, arXiv:cond-mat/0004497) and was half of it in CuCl (whose measured phonon we took from memory), and holes, edges of d or f bands and compounds of Pb, Bi or Po weren't tested; none of those tests used our PAW files with 4f in the core."}, "notes": ["Spin–orbit coupling is left out. Where an edge is made of the levels of Sb, other than s levels, it can change that carrier's mass severalfold, and the other values change with the mass.", "With 4f held in the core, the band edges are those of the other electrons, and the real crystal may have a 4f level between them.", "Masses are in electron masses, at the polar phonons' energy from each band edge, and α is the Fröhlich coupling. The model leaves out short-range forces, which can trap a carrier whatever its α.", "Here k is in the reciprocal vectors of the cell that is given.", "The remaining notes are on the crystal's structure and ground state.", "Tm is calculated as trivalent, with its 4f electrons held in the core, so their moment and levels are left out. Its PAW file is pslibrary's, regenerated with an added f projector that was set by agreement with VASP.", "Tm's empty 4f level may really lie below the conduction band, and narrow the gap.", "The gap in r²SCAN is usually too narrow, unless a real 4f level lies inside it.", "The ground state's values with spin–orbit coupling are our DFT code's without it, plus the changes that VASP finds in r²SCAN, since our DFT code can't add it with our PAW files that hold 4f electrons in the core."], "caution": "Some of these results are doubtful; see the notes after them.", "values": {"electron_frohlich_coupling": 2.1, "electron_polaron_binding_meV": 130, "electron_polaron_mass_m_e": 0.63, "hole_frohlich_coupling": null, "hole_polaron_binding_meV": null, "hole_polaron_mass_m_e": null, "mean_longitudinal_polar_phonon_meV": 60}, "structure": {"cell": {"a": 5.784, "b": 5.813, "c": 10.011, "beta": 125.12}, "sites": [["Sr", "4e", 0.2569, 0.0285, 0.7505], ["Tm", "2a", 0, 0, 0], ["Sb", "2d", 0.5, 0, 0.5], ["O", "4e", 0.1926, 0.016, 0.2626], ["O", "4e", 0.2664, 0.7059, 0.0363], ["O", "4e", 0.3343, 0.2286, 0.0377]], "relaxed_in": "r²SCAN", "starting_structure": "a calculated one from the Open Quantum Materials Database"}, "ground_state": {"method": "r²SCAN", "program": "our DFT code", "energy_above_hull_meV_per_atom": 0, "magnetic_order_without_4f_moments": "none"}, "notes_on_the_results": {"notes": ["ε∞ is 3.70 and ε₀ is 16.7, and 1/ε∞ − 1/ε₀, as a mean over directions, is 0.210. The longitudinal polar modes that screen most lie between 30 and 90 meV. One mean stands for them only roughly.", "Electrons, at Γ: the conductivity mass is 0.42, and α uses ⟨√m⟩² = 0.42. Summed over the polar modes, α is 2.10, and with a mean phonon of 60 meV the length √(ħ/2mω) is 12.3 Å. The polaron is bound by 130 meV, and its mass is 0.63.", "Holes, at the zone-boundary point k = (0.5, 0.5, −0.5): the conductivity mass is 4.2, and α uses ⟨√m⟩² = 4.5, over 2 bands. Summed over the polar modes, α is 6.89, and with a mean phonon of 60 meV the length √(ħ/2mω) is 3.7 Å. The polaron is bound by 479 meV, and its mass is 88. The bands' mixing, which is left out, would make the polaron heavier. By direction and band, the masses run from about 2.4 to 14 or more, so one mass stands for them only roughly. The polaron's binding and mass are unsure, since so strongly coupled a carrier may well trap itself and hop, which a large polaron's model doesn't describe. None of these numbers for the holes counts as a value, since in r²SCAN another valley at a point near k = (0.04, 0, −0.53), or a flat stretch of the band, lies within 0.05 eV of their edge, and the model leaves that out.", "The remaining notes are on the crystal's structure and ground state.", "Learned potentials relaxed some other structures of this formula and put them higher, and DFT didn't calculate them, so one may still be lower."]}, "run_times": {"this_property": ["Our DFT code, r²SCAN DFPT Γ-point phonons, permittivity and Born charges with their ground state (20 atoms, 36 k-points, 144-point k-mesh for the field's response in a reduced basis): 7.7 min on 16 vCPUs (AMD EPYC).", "Our DFT code, r²SCAN single point with band energies, 4 runs (20 atoms, 36 k-points): from 9 s (bands at 30 k-points) to 16 s (bands at 105 k-points) on 16 vCPUs (AMD EPYC), summing to 51 s.", "Our DFT code, r²SCAN single point with band energies (20 atoms, 36 k-points, bands at 25 k-points): 15 s on 4 vCPUs (AMD EPYC).", "Together these used 2.3 vCPU-hours."]}}